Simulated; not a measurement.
{"formula": "Ti3W(PO4)6", "space_group": "R3", "property": "band gap under pressure", "method": {"name": "r²SCAN, from cells of slightly less and more volume with the shape and atoms relaxed, at 0 K", "program": "dft", "known_error": "In our tests of r²SCAN on nine mostly stiff crystals without moments, the gap's dE/d ln V was on average 1.0 eV from the measured one and its dE/dP 7 meV per GPa, though a soft crystal's error per GPa can be many times that."}, "notes": ["The slopes leave out spin–orbit coupling, which can change them.", "The remaining notes are on the crystal's structure and ground state.", "The gap in r²SCAN is typically 20 to 30% too narrow, by our tests."], "structure": {"cell": {"a": 8.517, "c": 21.923}, "sites": [["Ti", "3a", 0, 0, 0], ["Ti", "3a", 0, 0, 0.2187], ["Ti", "3a", 0, 0, 0.5019], ["W", "3a", 0, 0, 0.7184], ["P", "9b", 0.0005, 0.7229, 0.1106], ["P", "9b", 0.0009, 0.2849, 0.6078], ["O", "9b", 0.0159, 0.8235, 0.0522], ["O", "9b", 0.0147, 0.8263, 0.7671], ["O", "9b", 0.0477, 0.2029, 0.5546], ["O", "9b", 0.0569, 0.2095, 0.267], ["O", "9b", 0.1528, 0.4776, 0.6178], ["O", "9b", 0.1607, 0.478, 0.3336], ["O", "9b", 0.1711, 0.7119, 0.1207], ["O", "9b", 0.1809, 0.7215, 0.8319]], "relaxed_in": "r²SCAN", "starting_structure": "a calculated one from the Materials Project"}, "values": {"gap_slope_with_pressure_meV_per_GPa": 24.4, "gap_slope_with_log_volume_eV": -1.55, "least_direct_gap_slope_with_log_volume_eV": -1.99, "hydrostatic_bulk_modulus_GPa": 63.4}, "ground_state": {"method": "r²SCAN", "program": "dft", "energy_above_hull_meV_per_atom": 2, "band_gap_eV": 2.89, "band_gap_with_spin_orbit_eV": 2.8, "magnetic_order": "none"}, "notes_on_the_results": {"notes": ["With 2% less and more volume (steps of 0.02 in ln V), and the shape and atoms relaxed, the pressure changes by +1.15 and −1.38 GPa, which is a bulk modulus of 63.4 GPa. Each 1% of volume changes a by 0.18% and c by 0.63%.", "The r²SCAN gap changes by +28 meV when squeezed and by −34 meV when stretched, so dE/d ln V is −1.55 eV and dE/dP is 24.4 meV per GPa.", "The least direct gap changes by +36 meV when squeezed and by −44 meV when stretched, so its dE/d ln V is −1.99 eV and its dE/dP is 31.4 meV per GPa."]}, "run_times": {"this_property": ["r²SCAN relaxation in a fixed cell, 7 runs (34 atoms, 98 k-points): from 29 s (4 steps) to 63 s (8 steps) on 16 vCPUs (AMD EPYC), summing to 5.0 min.", "r²SCAN single point with band energies, 3 runs (34 atoms, bands at 31 k-points): from 13 s to 16 s (both of those: 3×3×3 k-mesh) on 16 vCPUs (AMD EPYC), summing to 44 s.", "Together these used 92 vCPU-minutes."]}}